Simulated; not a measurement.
{"formula": "Ba3Al2MoO8", "space_group": "P-3m1", "property": "magnetic ground state among collinear orders", "method": {"name": "r²SCAN+U (U = 2.7 eV on Mo)", "program": "dft", "known_error": "On oxides and halides with a U in our tests, it told rightly whether a magnet has a net moment or is an antiferromagnet in 158 of 184, missed measured ordered moments by 0.3 μB on average, and gave an order to 10 of 11 that really have none. Its competing phases and elements may have used any of our builds. Put on one zero, their energies agreed within 0.13 meV per atom in nine of ten, but about one magnetic run in fifty ended in another state."}, "notes": ["The moments are spins alone, and a site's is that within a sphere whose radius is about 0.4 of its atom's shortest bond. That holds only a third to three quarters of a 4d or 5d ion's spin.", "The gap in r²SCAN+U may be too narrow, but a U on Mo or W can also open a gap in a crystal that is really a metal.", "The nearest spins form triangles, whose three spins can't all be opposed. So a non-collinear order, which this search leaves out, may be lower."], "caution": "Some of these results are doubtful; see the notes after them.", "values": {"magnetic_order": "antiferromagnetic", "kind_of_order_is_decided_in_this_method": true, "net_moment_μB_per_formula_unit": 0.0, "site_moments_μB": {"Mo": [1.14, -1.14]}, "list_of_orders": [{"order": "the ground state's order (spins opposed in 2/3 of the Mo–Mo pairs at 5.68 Å and all at 7.39 Å)", "energy_meV_per_magnetic_atom": -3.6}, {"order": "spins opposed in 2/3 of the Mo–Mo pairs at 5.68 Å and none at 7.39 Å", "energy_meV_per_magnetic_atom": -3.3}, {"order": "spins opposed in none of the Mo–Mo pairs at 5.68 Å and all at 7.39 Å", "energy_meV_per_magnetic_atom": -0.4}, {"order": "parallel spins", "energy_meV_per_magnetic_atom": 0}]}, "structure": {"cell": {"a": 5.675, "c": 7.39}, "sites": [["Ba", "1a", 0, 0, 0], ["Ba", "2d", "1/3", "2/3", 0.323], ["Al", "2d", "1/3", "2/3", 0.7649], ["Mo", "1b", 0, 0, 0.5], ["O", "2d", "1/3", "2/3", 0.9946], ["O", "6i", 0.1665, 0.8335, 0.668]], "relaxed_in": "r²SCAN+U (U = 2.7 eV on Mo)", "starting_structure": "a calculated one from the Alexandria database"}, "ground_state": {"method": "r²SCAN+U", "program": "dft", "energy_above_hull_meV_per_atom": 81}, "notes_on_the_results": {"notes": ["By their coarse meshes of k-points, the list's energies can be several meV off.", "Spins are opposed in 2/3 of the Mo–Mo pairs at 5.68 Å and in all at 7.39 Å. The spins form alternating (011) layers, 4.1 Å apart.", "This is the lowest state found from five collinear starts. The list's distances and energies, per Mo, are from rougher runs with fewer k-points, on the structure relaxed from parallel spins. With the full k-points, and relaxed only where that promised a gain, this state lies 3.5 meV per Mo below parallel spins. Relaxing this order promised next to no gain, so its structure is the one to which the parallel start relaxed. The list leaves out the state without moments, which lies at +1617.", "The electrons with a U may settle in several states, and this is the lowest that a search found in this cell."]}}